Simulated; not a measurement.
{"formula": "RbLaMo2O8", "space_group": "P4/nnc", "property": "orbital make-up of the electronic states", "method": {"name": "r²SCAN, with Löwdin's projections of the states", "program": "our DFT code", "known_error": "In our tests on 61 crystals, our DFT code and VASP agreed within 0.05 eV on a centre and 1 point on a share nine times in ten, but another choice of orbitals often changes a share by 10 to 60% of itself, and typically moves a centre by 0.1 eV, or by 0.3 for an early metal's d and 0.7 for a metal's p."}, "notes": ["Our DFT code projects the states on free atoms' orbitals, made orthogonal by Löwdin's method, and our own script averages over energy, so counts and shares are approximate.", "A shell's centre is the mean energy of the middle 80% of its filled states, over all its element's atoms, and its marks are the means around their 10% and 90% points. Its count includes its share of the bonds, so a formally empty shell has one too.", "What a shell has below the lowest energy that is counted, as in the 2s bands of N, O and F, is left out, so its count can be short.", "Energies are from the valence-band top, and states are counted down to −12 eV, or −17 for Rb 4p. A shell may have gaps between its marks, so its centre is a mean and needn't be a level. Weight in a distant band can pull a mark far out, and the centre too.", "The shares of the highest filled and the lowest empty state are means over any states that are degenerate with them. Those within 0.3 eV can differ, since a flatter band nearby can outweigh that state.", "The rest of the states lies in shells that aren't named, such as most elements' outer s, or in no orbital, as between the atoms. Most metals' empty p shells aren't projected on, so their neighbours' counts and shares take in part of that weight.", "The d shell of La is wide enough to take in part of the neighbours' states, so its weight in the filled states can be too high.", "The f shell of La is empty in the free atom, so its count is mixed in from other states, and its weight in the filled states depends much on the projection.", "r²SCAN puts the empty f levels of La too low, so their share of the lowest empty states can be too high.", "These states are calculated without spin–orbit coupling, which would split Rb 4p.", "The remaining notes are on the crystal's structure and ground state.", "In a wide-gap oxide of Ti, V, Nb, Ta, Mo or W, the gap in r²SCAN is typically 0 to 15% below the measured edge of absorption, by our tests."], "values": {"filled_shells": {"Rb 4p": {"electrons_per_atom": 6.0, "centre_eV": -8.45, "lower_mark_eV": -8.5, "upper_mark_eV": -8.4}, "La 5d": {"electrons_per_atom": 1.0, "centre_eV": -2.72, "lower_mark_eV": -4.1, "upper_mark_eV": -0.9}, "La 4f": {"electrons_per_atom": 0.2, "centre_eV": -1.69, "lower_mark_eV": -3.6, "upper_mark_eV": -0.5}, "Mo 4d": {"electrons_per_atom": 3.4, "centre_eV": -3.53, "lower_mark_eV": -4.1, "upper_mark_eV": -2.8}, "O 2p": {"electrons_per_atom": 4.7, "centre_eV": -1.81, "lower_mark_eV": -3.8, "upper_mark_eV": -0.4}}, "shares_within_0.3_eV_of_the_valence_band_top_percent": {"O 2p": 96, "Mo 4d": 1, "La 5d": 1, "the rest": 2}, "shares_within_0.3_eV_of_the_conduction_band_bottom_percent": {"Mo 4d": 54, "O 2p": 30, "La 5d": 6, "La 4f": 4, "the rest": 6}, "shares_of_the_highest_filled_state_percent": {"O 2p": 97, "La 4f": 1, "Mo 4d": 1, "the rest": 1}, "shares_of_the_lowest_empty_state_percent": {"Mo 4d": 51, "O 2p": 27, "La 5d": 11, "La 4f": 4, "the rest": 7}}, "structure": {"origin_choice": 2, "cell": {"a": 6.376, "c": 9.695}, "sites": [["Rb", "2a", 0.25, 0.25, 0.25], ["La", "2b", 0.25, 0.25, 0.75], ["Mo", "4d", 0.25, 0.75, 0], ["O", "16k", 0.0597, 0.6346, 0.1091]], "relaxed_in": "r²SCAN", "starting_structure": "a calculated one from the Materials Project"}, "ground_state": {"method": "r²SCAN", "program": "our DFT code", "energy_above_hull_meV_per_atom": 0, "magnetic_order": "none"}, "notes_on_the_results": {"notes": ["The highest energy at which Rb 4p holds most of the states is −8.35 eV, and the next band begins 4.00 eV above that.", "The remaining notes are on the crystal's structure and ground state.", "An estimate puts this formula's other structure higher. It rests on a stored DFT result in VASP's r²SCAN, shifted by a fit to the scale of our DFT code's r²SCAN. Only the shift depends on a structure that a learned potential relaxed."]}, "run_times": {"this_property": ["Our DFT code, r²SCAN single point with density of states (24 atoms, 48 k-points, 486-point k-mesh for the density of states): 23 s on 16 vCPUs (AMD EPYC)."]}}